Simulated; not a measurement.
{"material": "amorphous Si₀.₆B₀.₄O₀.₇₂N₀.₇₂ on 4H-SiC", "family": "amorphous insulators on GaN and silicon carbide", "design": {"channel": "4H-SiC", "host": "Si", "guest": "B", "share": 0.4, "nitrogen": 0.5}, "what": "one periodic stack of amorphous Si₀.₆B₀.₄O₀.₇₂N₀.₇₂ and 4H-SiC(0001), with two interfaces", "formula": "B21C120H24N43O43Si152", "method": "Quenched from the melt with the learned potential PET-MAD, and partly relaxed in r²SCAN with the channel's inner planes held. The barriers use this stack's line-up, HSE06 edges for the channel, and dielectric-dependent PBE0 edges for the vibrating glass. The channel is two mirrored halves, whose backs are capped with hydrogen and face each other across a gap.", "check_against_measurements": {"summary": "Barriers for holes were compared with 18 photoemission values from three groups, mostly of simple oxides on GaN. A change of insulator within one group's values was 0.63 eV off, against 1.03 eV for predicting no change, but among the metal oxides alone it was hardly better than predicting no change. Barriers for electrons failed the same check (1.6 eV off, no better than no change), and oxynitrides, the interface's own dipole and the other properties are unchecked.", "properties": {"barrier for holes": {"bar": "missed, with an error in a change of 0.63 eV, where 0.5 was allowed and predicting no change gives 1.03", "least_change_taken_as_resolved": "0.65 eV"}}, "failed": {"barrier for electrons": "an error in a change of 1.63 eV, against a bar of 0.50 and 1.60 for predicting no change"}}, "known_limit": "Against 12 measured cases on GaN and SiC, ten of this method's conduction edges were within about 0.8 eV, as often high as low. MgO's was about 3 eV too low, and that of an oxide of Al and Ti 1.5 eV too high. So a change in the barrier for electrons between insulators was no better than predicting none.", "caveats": ["By our own rule, a cell is partly crystallised if its cations' strongest Bragg peak is over half a perfect crystal's. Glassy ones have 0.15 to 0.4 of it, and some lie between.", "The hybrid's gaps of these glasses can miss those of real films by about 2 eV either way. Silica's is 9.9 eV against a measured 8.9 (Afanas'ev and Stesmans, 2000), and MgO's barriers on GaN are 2.3 eV for holes and 0.1 for electrons, against a measured 1.2 and 2.8 (Supardan and colleagues, 2019)."], "against_photoemission": "This very pair wasn't compared. In the check's SiO₂ on 4H-SiC, the insulator's conduction edge over the channel's valence edge is 0.13 eV above one group's measured value, and the barrier for holes is 0.88 eV above one group's measured value. Nitrogen moves the valence edge, and this design may miss by another amount.", "quench_ps": 13.8, "partly_crystallised": false, "strongest_bragg_peak_of_the_cations": 0.146, "barriers_ev": {"electrons": 3.675, "holes": -0.073}, "r2scan_gap_at_one_k_point_ev": 0.421, "largest_force_left_ev_angstrom": 0.474, "structure_from_learned_potential": {"lattice_angstrom": [[9.228, 5.328, 0.0], [-9.228, 5.328, 0.0], [0.0, 0.0, 46.923]], "sites_fractional": [["Si", 0.9933, 0.4964, 0.584], ["Si", 0.1641, 0.8343, 0.5844], ["Si", 0.0087, 0.0084, 0.5838], ["Si", 0.1684, 0.3386, 0.5826], ["Si", 0.3329, 0.6678, 0.5836], ["Si", 0.3288, 0.1691, 0.5824], ["Si", 0.5067, 0.5026, 0.5857], ["Si", 0.6549, 0.8349, 0.5858], ["Si", 0.4931, 0.0068, 0.5852], ["Si", 0.6596, 0.3284, 0.584], ["Si", 0.8326, 0.6721, 0.5819], ["Si", 0.8295, 0.1676, 0.5848], ["C", 0.1617, 0.6631, 0.5719], ["C", 0.3285, 0.0007, 0.57], ["C", 0.1667, 0.1737, 0.569], ["C", 0.3383, 0.503, 0.5711], ["C", 0.4938, 0.8381, 0.5711], ["C", 0.4988, 0.3351, 0.5702], ["C", 0.664, 0.6719, 0.5711], ["C", 0.8312, 0.9995, 0.5732], ["C", 0.6639, 0.1659, 0.5709], ["C", 0.8294, 0.4983, 0.5713], ["C", 0.0001, 0.8371, 0.5706], ["C", 0.9967, 0.3335, 0.5713], ["Si", 0.1655, 0.6656, 0.5305], ["Si", 0.3328, 0.9998, 0.5302], ["Si", 0.1669, 0.1681, 0.5295], ["Si", 0.3353, 0.5004, 0.5305], ["Si", 0.4989, 0.8345, 0.5306], ["Si", 0.4998, 0.3339, 0.5302], ["Si", 0.6655, 0.6679, 0.5306], ["Si", 0.8325, 0.9993, 0.5313], ["Si", 0.6657, 0.1662, 0.5305], ["Si", 0.8328, 0.499, 0.5302], ["Si", 0.0003, 0.8346, 0.5302], ["Si", 0.999, 0.3334, 0.5302], ["C", 0.1667, 0.5, 0.5171], ["C", 0.3333, 0.8333, 0.5171], ["C", 0.1667, 1.0, 0.5171], ["C", 0.3333, 0.3333, 0.5171], ["C", 0.5, 0.6667, 0.5171], ["C", 0.5, 0.1667, 0.5171], ["C", 0.6667, 0.5, 0.5171], ["C", 0.8333, 0.8333, 0.5171], ["C", 0.6667, 1.0, 0.5171], ["C", 0.8333, 0.3333, 0.5171], ["C", 0.0, 0.6667, 0.5171], ["C", 0.0, 0.1667, 0.5171], ["Si", 0.1667, 0.5, 0.4767], ["Si", 0.3333, 0.8333, 0.4767], ["Si", 0.1667, 1.0, 0.4767], ["Si", 0.3333, 0.3333, 0.4767], ["Si", 0.5, 0.6667, 0.4767], ["Si", 0.5, 0.1667, 0.4767], ["Si", 0.6667, 0.5, 0.4767], ["Si", 0.8333, 0.8333, 0.4767], ["Si", 0.6667, 1.0, 0.4767], ["Si", 0.8333, 0.3333, 0.4767], ["Si", 0.0, 0.6667, 0.4767], ["Si", 0.0, 0.1667, 0.4767], ["C", 0.1667, 0.6667, 0.4633], ["C", 0.3333, 0.0, 0.4633], ["C", 0.1667, 0.1667, 0.4633], ["C", 0.3333, 0.5, 0.4633], ["C", 0.5, 0.8333, 0.4633], ["C", 0.5, 0.3333, 0.4633], ["C", 0.6667, 0.6667, 0.4633], ["C", 0.8333, 0.0, 0.4633], ["C", 0.6667, 0.1667, 0.4633], ["C", 0.8333, 0.5, 0.4633], ["C", 0.0, 0.8333, 0.4633], ["C", 0.0, 0.3333, 0.4633], ["Si", 0.1667, 0.6667, 0.423], ["Si", 0.3333, 0.0, 0.423], ["Si", 0.1667, 0.1667, 0.423], ["Si", 0.3333, 0.5, 0.423], ["Si", 0.5, 0.8333, 0.423], ["Si", 0.5, 0.3333, 0.423], ["Si", 0.6667, 0.6667, 0.423], ["Si", 0.8333, 0.0, 0.423], ["Si", 0.6667, 0.1667, 0.423], ["Si", 0.8333, 0.5, 0.423], ["Si", 0.0, 0.8333, 0.423], ["Si", 0.0, 0.3333, 0.423], ["C", 1.0, 0.5, 0.4097], ["C", 0.1667, 0.8333, 0.4097], ["C", 0.0, 0.0, 0.4097], ["C", 0.1667, 0.3333, 0.4097], ["C", 0.3333, 0.6667, 0.4097], ["C", 0.3333, 0.1667, 0.4097], ["C", 0.5, 0.5, 0.4097], ["C", 0.6667, 0.8333, 0.4097], ["C", 0.5, 1.0, 0.4097], ["C", 0.6667, 0.3333, 0.4097], ["C", 0.8333, 0.6667, 0.4097], ["C", 0.8333, 0.1667, 0.4097], ["Si", 1.0, 0.5, 0.3694], ["Si", 0.1667, 0.8333, 0.3694], ["Si", 0.0, 0.0, 0.3694], ["Si", 0.1667, 0.3333, 0.3694], ["Si", 0.3333, 0.6667, 0.3694], ["Si", 0.3333, 0.1667, 0.3694], ["Si", 0.5, 0.5, 0.3694], ["Si", 0.6667, 0.8333, 0.3694], ["Si", 0.5, 1.0, 0.3694], ["Si", 0.6667, 0.3333, 0.3694], ["Si", 0.8333, 0.6667, 0.3694], ["Si", 0.8333, 0.1667, 0.3694], ["C", 0.1667, 0.6667, 0.3559], ["C", 0.3333, 0.0, 0.3559], ["C", 0.1667, 0.1667, 0.3559], ["C", 0.3333, 0.5, 0.3559], ["C", 0.5, 0.8333, 0.3559], ["C", 0.5, 0.3333, 0.3559], ["C", 0.6667, 0.6667, 0.3559], ["C", 0.8333, 0.0, 0.3559], ["C", 0.6667, 0.1667, 0.3559], ["C", 0.8333, 0.5, 0.3559], ["C", 0.0, 0.8333, 0.3559], ["C", 0.0, 0.3333, 0.3559], ["H", 0.1667, 0.6667, 0.3331], ["H", 0.3333, 0.0, 0.3331], ["H", 0.1667, 0.1667, 0.3331], ["H", 0.3333, 0.5, 0.3331], ["H", 0.5, 0.8333, 0.3331], ["H", 0.5, 0.3333, 0.3331], ["H", 0.6667, 0.6667, 0.3331], ["H", 0.8333, 0.0, 0.3331], ["H", 0.6667, 0.1667, 0.3331], ["H", 0.8333, 0.5, 0.3331], ["H", 0.0, 0.8333, 0.3331], ["H", 0.0, 0.3333, 0.3331], ["Si", 0.0026, 0.5031, 0.9997], ["Si", 0.1699, 0.8302, 0.0007], ["Si", 0.003, 0.9939, 0.9996], ["Si", 0.1609, 0.3298, 0.0009], ["Si", 0.3301, 0.6618, 0.9999], ["Si", 0.3298, 0.16, 0.9987], ["Si", 0.4942, 0.498, 0.0004], ["Si", 0.6684, 0.8291, 0.0007], ["Si", 0.5095, 0.0065, 0.9995], ["Si", 0.6733, 0.3323, 0.001], ["Si", 0.8264, 0.6588, 0.0019], ["Si", 0.8422, 0.17, 0.001], ["C", 0.1688, 0.6652, 0.0136], ["C", 0.3373, 0.9995, 0.013], ["C", 0.1664, 0.1644, 0.013], ["C", 0.3294, 0.4966, 0.0135], ["C", 0.4994, 0.8318, 0.0112], ["C", 0.5004, 0.3302, 0.0106], ["C", 0.6623, 0.6621, 0.0149], ["C", 0.8363, 0.9977, 0.0124], ["C", 0.6728, 0.1678, 0.0143], ["C", 0.8355, 0.4977, 0.0143], ["C", 0.9993, 0.8272, 0.0134], ["C", 0.002, 0.3371, 0.0143], ["Si", 0.167, 0.6662, 0.054], ["Si", 0.3342, 0.0003, 0.0536], ["Si", 0.1665, 0.1661, 0.0536], ["Si", 0.3325, 0.4998, 0.054], ["Si", 0.4995, 0.833, 0.0532], ["Si", 0.4999, 0.3325, 0.0532], ["Si", 0.6658, 0.6659, 0.0544], ["Si", 0.8342, 0.9995, 0.0535], ["Si", 0.6678, 0.1672, 0.0542], ["Si", 0.834, 0.4993, 0.0543], ["Si", 0.9999, 0.8325, 0.0538], ["Si", 0.0003, 0.3344, 0.0542], ["C", 0.1667, 0.5, 0.067], ["C", 0.3333, 0.8333, 0.067], ["C", 0.1667, 1.0, 0.067], ["C", 0.3333, 0.3333, 0.067], ["C", 0.5, 0.6667, 0.067], ["C", 0.5, 0.1667, 0.067], ["C", 0.6667, 0.5, 0.067], ["C", 0.8333, 0.8333, 0.067], ["C", 0.6667, 1.0, 0.067], ["C", 0.8333, 0.3333, 0.067], ["C", 0.0, 0.6667, 0.067], ["C", 0.0, 0.1667, 0.067], ["Si", 0.1667, 0.5, 0.1073], ["Si", 0.3333, 0.8333, 0.1073], ["Si", 0.1667, 1.0, 0.1073], ["Si", 0.3333, 0.3333, 0.1073], ["Si", 0.5, 0.6667, 0.1073], ["Si", 0.5, 0.1667, 0.1073], ["Si", 0.6667, 0.5, 0.1073], ["Si", 0.8333, 0.8333, 0.1073], ["Si", 0.6667, 1.0, 0.1073], ["Si", 0.8333, 0.3333, 0.1073], ["Si", 0.0, 0.6667, 0.1073], ["Si", 0.0, 0.1667, 0.1073], ["C", 0.1667, 0.6667, 0.1208], ["C", 0.3333, 0.0, 0.1208], ["C", 0.1667, 0.1667, 0.1208], ["C", 0.3333, 0.5, 0.1208], ["C", 0.5, 0.8333, 0.1208], ["C", 0.5, 0.3333, 0.1208], ["C", 0.6667, 0.6667, 0.1208], ["C", 0.8333, 0.0, 0.1208], ["C", 0.6667, 0.1667, 0.1208], ["C", 0.8333, 0.5, 0.1208], ["C", 0.0, 0.8333, 0.1208], ["C", 0.0, 0.3333, 0.1208], ["Si", 0.1667, 0.6667, 0.161], ["Si", 0.3333, 0.0, 0.161], ["Si", 0.1667, 0.1667, 0.161], ["Si", 0.3333, 0.5, 0.161], ["Si", 0.5, 0.8333, 0.161], ["Si", 0.5, 0.3333, 0.161], ["Si", 0.6667, 0.6667, 0.161], ["Si", 0.8333, 0.0, 0.161], ["Si", 0.6667, 0.1667, 0.161], ["Si", 0.8333, 0.5, 0.161], ["Si", 0.0, 0.8333, 0.161], ["Si", 0.0, 0.3333, 0.161], ["C", 1.0, 0.5, 0.1743], ["C", 0.1667, 0.8333, 0.1743], ["C", 0.0, 0.0, 0.1743], ["C", 0.1667, 0.3333, 0.1743], ["C", 0.3333, 0.6667, 0.1743], ["C", 0.3333, 0.1667, 0.1743], ["C", 0.5, 0.5, 0.1743], ["C", 0.6667, 0.8333, 0.1743], ["C", 0.5, 1.0, 0.1743], ["C", 0.6667, 0.3333, 0.1743], ["C", 0.8333, 0.6667, 0.1743], ["C", 0.8333, 0.1667, 0.1743], ["Si", 1.0, 0.5, 0.2146], ["Si", 0.1667, 0.8333, 0.2146], ["Si", 0.0, 0.0, 0.2146], ["Si", 0.1667, 0.3333, 0.2146], ["Si", 0.3333, 0.6667, 0.2146], ["Si", 0.3333, 0.1667, 0.2146], ["Si", 0.5, 0.5, 0.2146], ["Si", 0.6667, 0.8333, 0.2146], ["Si", 0.5, 1.0, 0.2146], ["Si", 0.6667, 0.3333, 0.2146], ["Si", 0.8333, 0.6667, 0.2146], ["Si", 0.8333, 0.1667, 0.2146], ["C", 0.1667, 0.6667, 0.2281], ["C", 0.3333, 0.0, 0.2281], ["C", 0.1667, 0.1667, 0.2281], ["C", 0.3333, 0.5, 0.2281], ["C", 0.5, 0.8333, 0.2281], ["C", 0.5, 0.3333, 0.2281], ["C", 0.6667, 0.6667, 0.2281], ["C", 0.8333, 0.0, 0.2281], ["C", 0.6667, 0.1667, 0.2281], ["C", 0.8333, 0.5, 0.2281], ["C", 0.0, 0.8333, 0.2281], ["C", 0.0, 0.3333, 0.2281], ["H", 0.1667, 0.6667, 0.2509], ["H", 0.3333, 0.0, 0.2509], ["H", 0.1667, 0.1667, 0.2509], ["H", 0.3333, 0.5, 0.2509], ["H", 0.5, 0.8333, 0.2509], ["H", 0.5, 0.3333, 0.2509], ["H", 0.6667, 0.6667, 0.2509], ["H", 0.8333, 0.0, 0.2509], ["H", 0.6667, 0.1667, 0.2509], ["H", 0.8333, 0.5, 0.2509], ["H", 0.0, 0.8333, 0.2509], ["H", 0.0, 0.3333, 0.2509], ["Si", 0.6516, 0.6533, 0.9523], ["N", 0.8937, 0.8174, 0.8033], ["O", 0.2947, 0.635, 0.9624], ["N", 0.3326, 0.2746, 0.7146], ["Si", 0.2099, 0.4428, 0.7934], ["Si", 0.1883, 0.4993, 0.635], ["O", 0.5472, 0.9945, 0.8576], ["N", 0.0788, 0.5359, 0.7476], ["B", 0.9662, 0.7495, 0.7935], ["O", 0.8292, 0.5238, 0.9166], ["B", 0.7685, 0.4309, 0.7616], ["O", 0.7185, 0.5613, 0.8672], ["Si", 0.6994, 0.0176, 0.8428], ["O", 0.2996, 0.4213, 0.8183], ["O", 0.5723, 0.0732, 0.7633], ["O", 0.0531, 0.0085, 0.8704], ["O", 0.287, 0.9697, 0.869], ["N", 0.9703, 0.4738, 0.69], ["O", 0.1802, 0.7901, 0.6729], ["N", 0.782, 0.6171, 0.9663], ["B", 0.9179, 0.4937, 0.6625], ["Si", 0.1992, 0.0321, 0.886], ["B", 0.3549, 0.3609, 0.8356], ["Si", 0.8365, 0.5056, 0.9504], ["Si", 0.5811, 0.8721, 0.6892], ["O", 0.8756, 0.772, 0.6837], ["O", 0.7022, 0.8336, 0.7004], ["N", 0.9946, 0.2474, 0.9185], ["O", 0.5492, 0.4065, 0.911], ["N", 0.3363, 0.779, 0.7555], ["N", 0.4774, 0.5163, 0.9633], ["N", 0.9161, 0.0532, 0.7736], ["N", 0.9676, 0.252, 0.6675], ["N", 0.4901, 0.8841, 0.7169], ["N", 0.3261, 0.1694, 0.619], ["Si", 0.7371, 0.0009, 0.6403], ["N", 0.6885, 0.6815, 0.9169], ["O", 0.5525, 0.0444, 0.9655], ["Si", 0.339, 0.1582, 0.8], ["O", 0.6706, 0.8025, 0.9663], ["Si", 0.9791, 0.5668, 0.7227], ["O", 0.9516, 0.0126, 0.7016], ["N", 0.3345, 0.6553, 0.6206], ["N", 0.726, 0.3446, 0.7826], ["O", 0.3308, 0.8469, 0.8206], ["O", 0.3234, 0.2221, 0.8306], ["B", 0.8417, 0.8742, 0.6947], ["N", 0.702, 0.1766, 0.9142], ["N", 0.6404, 0.8613, 0.764], ["O", 0.6556, 0.0141, 0.6685], ["O", 0.1476, 0.9536, 0.9171], ["Si", 0.3736, 0.899, 0.854], ["N", 0.0586, 0.7202, 0.7837], ["O", 0.1682, 0.3574, 0.6177], ["N", 0.2757, 0.7108, 0.8608], ["O", 0.8688, 0.9806, 0.6521], ["N", 0.9916, 0.4516, 0.6343], ["Si", 0.9117, 0.1718, 0.8003], ["O", 0.5478, 0.5122, 0.6212], ["O", 0.1033, 0.4924, 0.8865], ["Si", 0.7205, 0.7481, 0.8187], ["N", 0.8605, 0.1909, 0.9647], ["B", 0.4707, 0.7434, 0.6366], ["O", 0.2375, 0.4961, 0.667], ["N", 0.6291, 0.5727, 0.82], ["O", 0.2106, 0.704, 0.9137], ["Si", 0.0029, 0.1212, 0.8578], ["N", 0.6918, 0.863, 0.8351], ["Si", 0.52, 0.9106, 0.7535], ["B", 0.5999, 0.5257, 0.848], ["B", 0.1986, 0.6377, 0.886], ["O", 0.8242, 0.6515, 0.6163], ["B", 0.7773, 0.9515, 0.7664], ["N", 0.1816, 0.8317, 0.9635], ["N", 0.7414, 0.1307, 0.8122], ["O", 0.1719, 0.0272, 0.7934], ["B", 0.6718, 0.5182, 0.7272], ["Si", 0.1841, 0.4711, 0.7329], ["N", 0.4517, 0.4369, 0.8598], ["Si", 0.7025, 0.5423, 0.9007], ["Si", 0.4036, 0.3688, 0.8931], ["N", 0.3019, 0.4337, 0.9126], ["N", 0.1709, 0.1369, 0.663], ["O", 0.072, 0.3343, 0.7133], ["O", 0.7102, 0.3356, 0.9641], ["Si", 0.3824, 0.3565, 0.7456], ["N", 0.7819, 0.9591, 0.9121], ["O", 0.0608, 0.0419, 0.617], ["Si", 0.3008, 0.1569, 0.6894], ["Si", 0.1689, 0.6793, 0.9473], ["B", 0.3632, 0.7526, 0.7262], ["O", 0.2265, 0.9888, 0.7032], ["N", 0.1491, 0.3368, 0.9639], ["Si", 0.3102, 0.4631, 0.948], ["B", 0.7861, 0.6261, 0.6825], ["B", 0.7409, 0.8268, 0.9109], ["O", 0.4424, 0.1756, 0.6686], ["N", 0.8274, 0.1668, 0.6219], ["B", 0.2673, 0.6998, 0.8276], ["O", 0.3077, 0.1963, 0.8946], ["B", 0.0077, 0.357, 0.6903], ["B", 0.1556, 0.847, 0.6985], ["O", 0.3054, 0.1285, 0.9639], ["N", 0.2717, 0.4316, 0.759], ["Si", 0.1301, 0.3634, 0.8967], ["N", 0.8053, 0.5155, 0.737], ["Si", 0.0011, 0.1054, 0.6718], ["N", 0.4587, 0.7332, 0.6675], ["N", 0.805, 0.5324, 0.6618], ["Si", 0.4768, 0.1777, 0.6347], ["N", 0.9989, 0.1107, 0.8225], ["O", 0.0327, 0.3358, 0.7935], ["O", 0.4913, 0.0417, 0.62], ["N", 0.0035, 0.5357, 0.9618], ["N", 0.2209, 0.6038, 0.8034], ["Si", 0.6278, 0.1721, 0.7922], ["B", 0.1727, 0.8135, 0.6461], ["N", 0.1618, 0.8269, 0.6197], ["Si", 0.1671, 0.9782, 0.9505], ["N", 0.642, 0.3276, 0.6214], ["B", 0.9249, 0.2838, 0.6402], ["Si", 0.0096, 0.0011, 0.7979], ["O", 0.4715, 0.1285, 0.8074], ["B", 0.3374, 0.6163, 0.682], ["O", 0.1353, 0.2798, 0.8685], ["N", 0.6151, 0.8436, 0.6224], ["O", 0.3814, 0.2639, 0.7735], ["Si", 0.6996, 0.1682, 0.9483], ["Si", 0.8182, 0.1266, 0.9026], ["Si", 0.1765, 0.6724, 0.7732], ["B", 0.187, 0.1166, 0.6331], ["O", 0.6685, 0.5611, 0.6999], ["O", 0.0267, 0.9807, 0.9651], ["O", 0.5597, 0.4806, 0.7449], ["N", 0.3044, 0.6165, 0.7116], ["N", 0.8456, 0.1198, 0.8666], ["B", 0.0007, 0.2568, 0.9488], ["O", 0.0638, 0.7424, 0.717], ["Si", 0.6964, 0.5038, 0.6312]]}, "structure_after_r2scan": {"lattice_angstrom": [[9.228, 5.328, 0.0], [-9.228, 5.328, 0.0], [0.0, 0.0, 46.923]], "sites_fractional": [["Si", 0.9953, 0.4946, 0.5865], ["Si", 0.1648, 0.8327, 0.5845], ["Si", 0.0097, 0.0078, 0.5839], ["Si", 0.17, 0.3381, 0.5823], ["Si", 0.3349, 0.6687, 0.5833], ["Si", 0.3294, 0.1682, 0.5824], ["Si", 0.5065, 0.5023, 0.5854], ["Si", 0.6567, 0.8357, 0.5858], ["Si", 0.4943, 0.0075, 0.585], ["Si", 0.6608, 0.3296, 0.5842], ["Si", 0.8332, 0.6709, 0.5821], ["Si", 0.8312, 0.1681, 0.5844], ["C", 0.1625, 0.6621, 0.5719], ["C", 0.3289, 0.0, 0.5699], ["C", 0.1676, 0.1732, 0.5688], ["C", 0.339, 0.5031, 0.5705], ["C", 0.4956, 0.8391, 0.5708], ["C", 0.4992, 0.3346, 0.5701], ["C", 0.665, 0.672, 0.5709], ["C", 0.8327, 0.9997, 0.5729], ["C", 0.665, 0.1668, 0.5707], ["C", 0.8318, 0.4983, 0.5716], ["C", 0.0004, 0.8362, 0.5705], ["C", 0.9985, 0.3338, 0.5711], ["Si", 0.1651, 0.6649, 0.531], ["Si", 0.3327, 0.9995, 0.5303], ["Si", 0.1671, 0.168, 0.5296], ["Si", 0.3355, 0.5003, 0.5304], ["Si", 0.499, 0.8346, 0.5306], ["Si", 0.4997, 0.3338, 0.5303], ["Si", 0.6656, 0.6679, 0.5307], ["Si", 0.8329, 0.9992, 0.5313], ["Si", 0.6659, 0.1665, 0.5305], ["Si", 0.8336, 0.4987, 0.5308], ["Si", 0.0003, 0.8342, 0.5304], ["Si", 0.9994, 0.3337, 0.5306], ["C", 0.1667, 0.5, 0.5171], ["C", 0.3333, 0.8333, 0.5171], ["C", 0.1667, 1.0, 0.5171], ["C", 0.3333, 0.3333, 0.5171], ["C", 0.5, 0.6667, 0.5171], ["C", 0.5, 0.1667, 0.5171], ["C", 0.6667, 0.5, 0.5171], ["C", 0.8333, 0.8333, 0.5171], ["C", 0.6667, 1.0, 0.5171], ["C", 0.8333, 0.3333, 0.5171], ["C", 0.0, 0.6667, 0.5171], ["C", 0.0, 0.1667, 0.5171], ["Si", 0.1667, 0.5, 0.4767], ["Si", 0.3333, 0.8333, 0.4767], ["Si", 0.1667, 1.0, 0.4767], ["Si", 0.3333, 0.3333, 0.4767], ["Si", 0.5, 0.6667, 0.4767], ["Si", 0.5, 0.1667, 0.4767], ["Si", 0.6667, 0.5, 0.4767], ["Si", 0.8333, 0.8333, 0.4767], ["Si", 0.6667, 1.0, 0.4767], ["Si", 0.8333, 0.3333, 0.4767], ["Si", 0.0, 0.6667, 0.4767], ["Si", 0.0, 0.1667, 0.4767], ["C", 0.1667, 0.6667, 0.4633], ["C", 0.3333, 0.0, 0.4633], ["C", 0.1667, 0.1667, 0.4633], ["C", 0.3333, 0.5, 0.4633], ["C", 0.5, 0.8333, 0.4633], ["C", 0.5, 0.3333, 0.4633], ["C", 0.6667, 0.6667, 0.4633], ["C", 0.8333, 0.0, 0.4633], ["C", 0.6667, 0.1667, 0.4633], ["C", 0.8333, 0.5, 0.4633], ["C", 0.0, 0.8333, 0.4633], ["C", 0.0, 0.3333, 0.4633], ["Si", 0.1667, 0.6667, 0.423], ["Si", 0.3333, 0.0, 0.423], ["Si", 0.1667, 0.1667, 0.423], ["Si", 0.3333, 0.5, 0.423], ["Si", 0.5, 0.8333, 0.423], ["Si", 0.5, 0.3333, 0.423], ["Si", 0.6667, 0.6667, 0.423], ["Si", 0.8333, 0.0, 0.423], ["Si", 0.6667, 0.1667, 0.423], ["Si", 0.8333, 0.5, 0.423], ["Si", 0.0, 0.8333, 0.423], ["Si", 0.0, 0.3333, 0.423], ["C", 1.0, 0.5, 0.4097], ["C", 0.1667, 0.8333, 0.4097], ["C", 0.0, 0.0, 0.4097], ["C", 0.1667, 0.3333, 0.4097], ["C", 0.3333, 0.6667, 0.4097], ["C", 0.3333, 0.1667, 0.4097], ["C", 0.5, 0.5, 0.4097], ["C", 0.6667, 0.8333, 0.4097], ["C", 0.5, 1.0, 0.4097], ["C", 0.6667, 0.3333, 0.4097], ["C", 0.8333, 0.6667, 0.4097], ["C", 0.8333, 0.1667, 0.4097], ["Si", 1.0, 0.5, 0.3694], ["Si", 0.1667, 0.8333, 0.3694], ["Si", 0.0, 0.0, 0.3694], ["Si", 0.1667, 0.3333, 0.3694], ["Si", 0.3333, 0.6667, 0.3694], ["Si", 0.3333, 0.1667, 0.3694], ["Si", 0.5, 0.5, 0.3694], ["Si", 0.6667, 0.8333, 0.3694], ["Si", 0.5, 1.0, 0.3694], ["Si", 0.6667, 0.3333, 0.3694], ["Si", 0.8333, 0.6667, 0.3694], ["Si", 0.8333, 0.1667, 0.3694], ["C", 0.1667, 0.6667, 0.3559], ["C", 0.3333, 0.0, 0.3559], ["C", 0.1667, 0.1667, 0.3559], ["C", 0.3333, 0.5, 0.3559], ["C", 0.5, 0.8333, 0.3559], ["C", 0.5, 0.3333, 0.3559], ["C", 0.6667, 0.6667, 0.3559], ["C", 0.8333, 0.0, 0.3559], ["C", 0.6667, 0.1667, 0.3559], ["C", 0.8333, 0.5, 0.3559], ["C", 0.0, 0.8333, 0.3559], ["C", 0.0, 0.3333, 0.3559], ["H", 0.1667, 0.6667, 0.3331], ["H", 0.3333, 0.0, 0.3331], ["H", 0.1667, 0.1667, 0.3331], ["H", 0.3333, 0.5, 0.3331], ["H", 0.5, 0.8333, 0.3331], ["H", 0.5, 0.3333, 0.3331], ["H", 0.6667, 0.6667, 0.3331], ["H", 0.8333, 0.0, 0.3331], ["H", 0.6667, 0.1667, 0.3331], ["H", 0.8333, 0.5, 0.3331], ["H", 0.0, 0.8333, 0.3331], ["H", 0.0, 0.3333, 0.3331], ["Si", 0.0014, 0.503, 0.9994], ["Si", 0.1692, 0.8303, 0.0006], ["Si", 0.0028, 0.9936, 0.9993], ["Si", 0.1605, 0.3298, 0.0004], ["Si", 0.3291, 0.6624, 0.9995], ["Si", 0.3293, 0.1596, 0.9985], ["Si", 0.4935, 0.4986, 0.9999], ["Si", 0.6679, 0.8292, 0.0003], ["Si", 0.509, 0.0063, 0.9992], ["Si", 0.672, 0.3321, 0.0006], ["Si", 0.8252, 0.6586, 0.0015], ["Si", 0.8411, 0.1693, 0.0005], ["C", 0.1678, 0.6651, 0.0137], ["C", 0.337, 0.9995, 0.013], ["C", 0.1661, 0.1645, 0.013], ["C", 0.3288, 0.497, 0.0135], ["C", 0.4992, 0.8319, 0.0112], ["C", 0.4995, 0.3304, 0.0105], ["C", 0.6616, 0.6623, 0.0149], ["C", 0.8358, 0.9975, 0.0124], ["C", 0.6719, 0.1679, 0.0142], ["C", 0.8343, 0.4975, 0.0143], ["C", 0.9982, 0.8268, 0.0134], ["C", 0.0011, 0.3365, 0.0142], ["Si", 0.1667, 0.6661, 0.0538], ["Si", 0.3343, 0.0002, 0.0533], ["Si", 0.1664, 0.1661, 0.0533], ["Si", 0.3323, 0.4996, 0.0537], ["Si", 0.4993, 0.8329, 0.053], ["Si", 0.4998, 0.3325, 0.0529], ["Si", 0.6656, 0.6658, 0.0542], ["Si", 0.8343, 0.9995, 0.0532], ["Si", 0.6678, 0.1672, 0.054], ["Si", 0.8339, 0.4992, 0.0541], ["Si", 0.9995, 0.8321, 0.0536], ["Si", 0.0001, 0.3344, 0.0539], ["C", 0.1667, 0.5, 0.067], ["C", 0.3333, 0.8333, 0.067], ["C", 0.1667, 1.0, 0.067], ["C", 0.3333, 0.3333, 0.067], ["C", 0.5, 0.6667, 0.067], ["C", 0.5, 0.1667, 0.067], ["C", 0.6667, 0.5, 0.067], ["C", 0.8333, 0.8333, 0.067], ["C", 0.6667, 1.0, 0.067], ["C", 0.8333, 0.3333, 0.067], ["C", 0.0, 0.6667, 0.067], ["C", 0.0, 0.1667, 0.067], ["Si", 0.1667, 0.5, 0.1073], ["Si", 0.3333, 0.8333, 0.1073], ["Si", 0.1667, 1.0, 0.1073], ["Si", 0.3333, 0.3333, 0.1073], ["Si", 0.5, 0.6667, 0.1073], ["Si", 0.5, 0.1667, 0.1073], ["Si", 0.6667, 0.5, 0.1073], ["Si", 0.8333, 0.8333, 0.1073], ["Si", 0.6667, 1.0, 0.1073], ["Si", 0.8333, 0.3333, 0.1073], ["Si", 0.0, 0.6667, 0.1073], ["Si", 0.0, 0.1667, 0.1073], ["C", 0.1667, 0.6667, 0.1208], ["C", 0.3333, 0.0, 0.1208], ["C", 0.1667, 0.1667, 0.1208], ["C", 0.3333, 0.5, 0.1208], ["C", 0.5, 0.8333, 0.1208], ["C", 0.5, 0.3333, 0.1208], ["C", 0.6667, 0.6667, 0.1208], ["C", 0.8333, 0.0, 0.1208], ["C", 0.6667, 0.1667, 0.1208], ["C", 0.8333, 0.5, 0.1208], ["C", 0.0, 0.8333, 0.1208], ["C", 0.0, 0.3333, 0.1208], ["Si", 0.1667, 0.6667, 0.161], ["Si", 0.3333, 0.0, 0.161], ["Si", 0.1667, 0.1667, 0.161], ["Si", 0.3333, 0.5, 0.161], ["Si", 0.5, 0.8333, 0.161], ["Si", 0.5, 0.3333, 0.161], ["Si", 0.6667, 0.6667, 0.161], ["Si", 0.8333, 0.0, 0.161], ["Si", 0.6667, 0.1667, 0.161], ["Si", 0.8333, 0.5, 0.161], ["Si", 0.0, 0.8333, 0.161], ["Si", 0.0, 0.3333, 0.161], ["C", 1.0, 0.5, 0.1743], ["C", 0.1667, 0.8333, 0.1743], ["C", 0.0, 0.0, 0.1743], ["C", 0.1667, 0.3333, 0.1743], ["C", 0.3333, 0.6667, 0.1743], ["C", 0.3333, 0.1667, 0.1743], ["C", 0.5, 0.5, 0.1743], ["C", 0.6667, 0.8333, 0.1743], ["C", 0.5, 1.0, 0.1743], ["C", 0.6667, 0.3333, 0.1743], ["C", 0.8333, 0.6667, 0.1743], ["C", 0.8333, 0.1667, 0.1743], ["Si", 1.0, 0.5, 0.2146], ["Si", 0.1667, 0.8333, 0.2146], ["Si", 0.0, 0.0, 0.2146], ["Si", 0.1667, 0.3333, 0.2146], ["Si", 0.3333, 0.6667, 0.2146], ["Si", 0.3333, 0.1667, 0.2146], ["Si", 0.5, 0.5, 0.2146], ["Si", 0.6667, 0.8333, 0.2146], ["Si", 0.5, 1.0, 0.2146], ["Si", 0.6667, 0.3333, 0.2146], ["Si", 0.8333, 0.6667, 0.2146], ["Si", 0.8333, 0.1667, 0.2146], ["C", 0.1667, 0.6667, 0.2281], ["C", 0.3333, 0.0, 0.2281], ["C", 0.1667, 0.1667, 0.2281], ["C", 0.3333, 0.5, 0.2281], ["C", 0.5, 0.8333, 0.2281], ["C", 0.5, 0.3333, 0.2281], ["C", 0.6667, 0.6667, 0.2281], ["C", 0.8333, 0.0, 0.2281], ["C", 0.6667, 0.1667, 0.2281], ["C", 0.8333, 0.5, 0.2281], ["C", 0.0, 0.8333, 0.2281], ["C", 0.0, 0.3333, 0.2281], ["H", 0.1667, 0.6667, 0.2509], ["H", 0.3333, 0.0, 0.2509], ["H", 0.1667, 0.1667, 0.2509], ["H", 0.3333, 0.5, 0.2509], ["H", 0.5, 0.8333, 0.2509], ["H", 0.5, 0.3333, 0.2509], ["H", 0.6667, 0.6667, 0.2509], ["H", 0.8333, 0.0, 0.2509], ["H", 0.6667, 0.1667, 0.2509], ["H", 0.8333, 0.5, 0.2509], ["H", 0.0, 0.8333, 0.2509], ["H", 0.0, 0.3333, 0.2509], ["Si", 0.6511, 0.6553, 0.9517], ["N", 0.8944, 0.8175, 0.8036], ["O", 0.2926, 0.6386, 0.9628], ["N", 0.3369, 0.2824, 0.7141], ["Si", 0.2101, 0.4442, 0.7934], ["Si", 0.1943, 0.5005, 0.6342], ["O", 0.5475, 0.9954, 0.8571], ["N", 0.0833, 0.5396, 0.7474], ["B", 0.9664, 0.7483, 0.7939], ["O", 0.8259, 0.5224, 0.9164], ["B", 0.7708, 0.4315, 0.7626], ["O", 0.7174, 0.5598, 0.8672], ["Si", 0.6998, 0.0175, 0.8424], ["O", 0.2984, 0.4207, 0.8183], ["O", 0.5771, 0.0808, 0.7628], ["O", 0.0539, 0.0108, 0.8706], ["O", 0.2897, 0.9756, 0.8688], ["N", 0.9691, 0.4777, 0.6903], ["O", 0.1801, 0.7954, 0.6732], ["N", 0.7783, 0.6153, 0.9661], ["B", 0.9055, 0.4984, 0.6657], ["Si", 0.2002, 0.035, 0.8859], ["B", 0.3544, 0.3608, 0.8355], ["Si", 0.8342, 0.5053, 0.9501], ["Si", 0.5815, 0.8781, 0.689], ["O", 0.8756, 0.7796, 0.6834], ["O", 0.7041, 0.8414, 0.6996], ["N", 0.9934, 0.2515, 0.9183], ["O", 0.5467, 0.4109, 0.9115], ["N", 0.3383, 0.7845, 0.7552], ["N", 0.4766, 0.5197, 0.9631], ["N", 0.918, 0.0537, 0.7735], ["N", 0.9721, 0.2623, 0.6662], ["N", 0.4902, 0.8903, 0.7165], ["N", 0.3274, 0.1697, 0.6189], ["Si", 0.7396, 0.0059, 0.6402], ["N", 0.691, 0.6856, 0.9165], ["O", 0.5516, 0.0436, 0.9653], ["Si", 0.3394, 0.1576, 0.7999], ["O", 0.6717, 0.804, 0.9662], ["Si", 0.9797, 0.5706, 0.724], ["O", 0.9528, 0.0213, 0.7013], ["N", 0.3398, 0.6566, 0.6199], ["N", 0.7296, 0.3499, 0.7844], ["O", 0.3283, 0.8489, 0.8205], ["O", 0.3252, 0.223, 0.8304], ["B", 0.8437, 0.8826, 0.6948], ["N", 0.7009, 0.1784, 0.9139], ["N", 0.642, 0.8659, 0.7629], ["O", 0.6563, 0.0195, 0.6679], ["O", 0.1488, 0.9531, 0.917], ["Si", 0.3739, 0.9016, 0.8538], ["N", 0.0583, 0.722, 0.7826], ["O", 0.1793, 0.3592, 0.6172], ["N", 0.2761, 0.7145, 0.861], ["O", 0.8736, 0.9893, 0.6514], ["N", 0.0003, 0.4543, 0.6297], ["Si", 0.9135, 0.1724, 0.8001], ["O", 0.5458, 0.5131, 0.6208], ["O", 0.1006, 0.4944, 0.8857], ["Si", 0.7226, 0.7483, 0.8193], ["N", 0.8592, 0.1914, 0.9644], ["B", 0.4736, 0.7476, 0.6364], ["O", 0.2396, 0.5008, 0.6665], ["N", 0.6274, 0.5741, 0.8203], ["O", 0.2081, 0.7024, 0.9138], ["Si", 0.0031, 0.1228, 0.8576], ["N", 0.6945, 0.864, 0.8355], ["Si", 0.5225, 0.9171, 0.7531], ["B", 0.5983, 0.5258, 0.8479], ["B", 0.1976, 0.6392, 0.8856], ["O", 0.8216, 0.6509, 0.6164], ["B", 0.7787, 0.9542, 0.766], ["N", 0.1817, 0.8328, 0.9635], ["N", 0.7426, 0.13, 0.8119], ["O", 0.1724, 0.0265, 0.7937], ["B", 0.6732, 0.5215, 0.7288], ["Si", 0.1882, 0.475, 0.7327], ["N", 0.4504, 0.4361, 0.8598], ["Si", 0.7004, 0.5432, 0.9004], ["Si", 0.4015, 0.3704, 0.8929], ["N", 0.3005, 0.4382, 0.9121], ["N", 0.1726, 0.1408, 0.6627], ["O", 0.0769, 0.3408, 0.7121], ["O", 0.7084, 0.3355, 0.9641], ["Si", 0.3833, 0.3587, 0.7459], ["N", 0.7826, 0.9633, 0.9134], ["O", 0.063, 0.0405, 0.6167], ["Si", 0.3018, 0.1608, 0.6897], ["Si", 0.1674, 0.6807, 0.9471], ["B", 0.3659, 0.7568, 0.7261], ["O", 0.2247, 0.9925, 0.7035], ["N", 0.1486, 0.338, 0.9636], ["Si", 0.3094, 0.4616, 0.9474], ["B", 0.7835, 0.6344, 0.6837], ["B", 0.7427, 0.8313, 0.9107], ["O", 0.4413, 0.1744, 0.6685], ["N", 0.828, 0.1702, 0.6212], ["B", 0.2666, 0.7018, 0.8275], ["O", 0.3052, 0.1982, 0.8959], ["B", 0.0119, 0.3647, 0.6896], ["B", 0.1547, 0.8506, 0.699], ["O", 0.3053, 0.1288, 0.9638], ["N", 0.2726, 0.4332, 0.7589], ["Si", 0.1281, 0.3666, 0.8961], ["N", 0.8049, 0.5148, 0.7378], ["Si", 0.0038, 0.1139, 0.6716], ["N", 0.46, 0.739, 0.667], ["N", 0.7966, 0.5357, 0.6628], ["Si", 0.4777, 0.179, 0.6349], ["N", 0.0023, 0.1129, 0.8224], ["O", 0.0332, 0.3363, 0.793], ["O", 0.4926, 0.0444, 0.6196], ["N", 0.0016, 0.5379, 0.9618], ["N", 0.2213, 0.6055, 0.8034], ["Si", 0.6306, 0.1753, 0.7923], ["B", 0.1713, 0.8159, 0.6464], ["N", 0.1598, 0.8241, 0.6197], ["Si", 0.1679, 0.9786, 0.9502], ["N", 0.6414, 0.3299, 0.6216], ["B", 0.9282, 0.2894, 0.6386], ["Si", 0.0104, 0.0012, 0.7979], ["O", 0.4726, 0.1288, 0.807], ["B", 0.3391, 0.6213, 0.6818], ["O", 0.1354, 0.2815, 0.8685], ["N", 0.6184, 0.848, 0.6221], ["O", 0.3787, 0.2613, 0.7731], ["Si", 0.698, 0.1658, 0.9478], ["Si", 0.8169, 0.1278, 0.9021], ["Si", 0.1796, 0.6763, 0.7734], ["B", 0.1888, 0.1178, 0.6331], ["O", 0.672, 0.5715, 0.702], ["O", 0.0274, 0.9806, 0.965], ["O", 0.5601, 0.4819, 0.7462], ["N", 0.308, 0.6209, 0.7113], ["N", 0.8457, 0.1213, 0.8665], ["B", 0.9995, 0.2581, 0.9483], ["O", 0.0611, 0.7451, 0.7171], ["Si", 0.6932, 0.5052, 0.6316]]}, "definitions": "The barrier for holes is the channel's valence edge less the insulator's, and that for electrons is the insulator's conduction edge less the channel's. By our own rule, the glass's valence edge passes over one filled level for every 20 anions, which in oxides usually puts it 0.2 to 0.7 eV under the highest, and with nitrogen can put it further. Its conduction edge passes over up to as many empty levels that are spread over fewer than ten atoms.", "run_times": ["r²SCAN and HSE06 on the channel's crystal (8 atoms): 8 s on 16 vCPUs (Intel Xeon).", "melt, quench and vibrations of the glass with PET-MAD, 6 runs (134 atoms): 2,565 to 3,136 s each on 4 vCPUs (AMD EPYC).", "r²SCAN relaxation of the glass in the DFT code, 6 runs (134 atoms): 119 to 272 s each on 16 vCPUs (AMD EPYC).", "levels of the glass in the DFT code, once with HSE06 and twice with dielectric-dependent PBE0, 6 runs (134 atoms): 158 to 208 s each on 16 vCPUs (AMD EPYC).", "melt and quench of the insulator on the channel with PET-MAD, 10 runs (307 atoms): 1,135 to 2,115 s each on 16 vCPUs (AMD EPYC, Intel Xeon).", "r²SCAN relaxation of the stack in the DFT code, 10 runs (403 atoms): 185 to 526 s each on 16 vCPUs (AMD EPYC, Intel Xeon)."]}